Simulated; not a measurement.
{"formula": "CuIn2AsS2", "space_group": "I-4m2", "property": "phonon spectrum", "method": {"name": "harmonic phonons by finite displacements in r²SCAN", "program": "The DFT code for the forces and phonopy 4.13 for the dynamical matrices, with our own scripts for the force constants, their interpolation and the sums", "known_error": "In our tests on crystals that r²SCAN makes metals without moments, the entropy at 298 K was typically 2% from the measured one and at worst 13% too low (13 crystals), the highest optical frequency at Γ, without any longitudinal shift, typically 4% and at worst 14% (14), and the zone's boundary wasn't tested. Those tests had phonopy's usual interpolation, and not this one, which hasn't been tested against measurement. It's least sure for the softest sound waves, which it can make too stiff or too soft, and so for the displacements, above all in layers, chains or molecules."}, "notes": ["The force constants are from frozen waves at 4 distinct wavevectors, on a superlattice that is at least 8 Å across. One further wave was calculated apart, and the interpolation doesn't use it.", "The electrons are smeared by 0.15 eV, which weakens any anomaly that comes from the Fermi surface.", "On a superlattice under 10 Å across the displacements may be off by 5% or more, since it has few of the long waves on which they rest.", "The sums over the modes are given whether or not the crystal survives to each temperature, and leave out anharmonicity, thermal expansion and the electrons' part.", "The k-points can move a metal's low modes far: in our tests a denser mesh raised one by half in one metal, and made a large imaginary one real in another.", "An instability that the Fermi surface causes between the calculated wavevectors could be missed, as could a weak one to a uniform strain.", "The Debye temperature is that of a Debye spectrum with the same mean frequency, and can lie far from the usual one, which rests on the sound waves.", "Wavevectors q are in the reciprocal axes of the conventional cell.", "The remaining notes are on the crystal's structure and ground state.", "r²SCAN puts Cu's and Ag's filled d levels too high, so such a compound's gap is typically 0.6 to 1.1 eV too narrow, and can close."], "caution": "Some of these results are doubtful; see the notes after them.", "structure": {"cell": {"a": 4.098, "c": 16.815}, "sites": [["Cu", "2a", 0, 0, 0], ["In", "4e", 0, 0, 0.345], ["As", "2c", 0, 0.5, 0.25], ["S", "4f", 0, 0.5, 0.5676]], "relaxed_in": "r²SCAN", "starting_structure": "a calculated one, made by putting other elements into a structure from the Materials Project or the Crystallography Open Database and relaxing it with the learned potential PET-OMat"}, "values": {"has_imaginary_modes": false, "highest_frequency_cm-1": 321, "optical_frequencies_at_gamma_cm-1": [49, 49, 65, 65, 109, 144, 211, 211, 224, 224, 227, 250, 286, 286, 306], "frequencies_at_zone_boundary_cm-1": {"q = (1/2, 0, 1/2)": [37, 51, 55, 60, 69, 73, 120, 133, 150, 220, 220, 221, 224, 242, 273, 280, 284, 321], "q = (0, 0, 1)": [37, 37, 45, 45, 62, 62, 69, 83, 139, 214, 214, 222, 222, 235, 277, 287, 287, 304], "q = (1/2, 1/2, 0)": [57, 65, 66, 67, 77, 92, 134, 144, 169, 214, 217, 229, 238, 263, 279, 279, 291, 319]}, "dispersion_cm-1": {"(ζ, 0, 0)": {"ζ = 0": [0, 0, 0, 49, 49, 65, 65, 109, 144, 211, 211, 223, 223, 227, 250, 286, 286, 306], "ζ = 1/4*": [31, 46, 51, 63, 67, 77, 87, 119, 143, 215, 217, 222, 225, 236, 262, 283, 291, 306], "ζ = 1/2*": [37, 54, 56, 60, 62, 75, 120, 133, 150, 219, 220, 221, 224, 242, 272, 280, 284, 321], "ζ = 3/4*": [37, 41, 42, 48, 64, 84, 104, 112, 145, 217, 221, 221, 227, 231, 267, 284, 292, 308], "ζ = 1": [37, 37, 45, 45, 62, 62, 69, 83, 139, 214, 214, 222, 222, 235, 277, 287, 287, 304]}, "(ζ, ζ, 0)": {"ζ = 0": [0, 0, 0, 49, 49, 65, 65, 109, 144, 211, 211, 223, 223, 227, 250, 286, 286, 306], "ζ = 1/8": [34, 37, 57, 59, 62, 69, 73, 110, 140, 212, 217, 224, 233, 237, 258, 287, 289, 316], "ζ = 1/4*": [49, 55, 57, 61, 83, 94, 112, 118, 147, 214, 222, 223, 232, 238, 265, 286, 293, 306], "ζ = 3/8*": [55, 58, 62, 68, 83, 97, 129, 137, 161, 216, 219, 226, 235, 254, 274, 281, 293, 315], "ζ = 1/2": [57, 65, 66, 67, 77, 92, 134, 144, 169, 214, 217, 229, 238, 263, 279, 279, 291, 319]}, "(0, 0, ζ)": {"ζ = 0": [0, 0, 0, 49, 49, 65, 65, 109, 144, 211, 211, 223, 223, 227, 250, 286, 286, 306], "ζ = 1/4*": [12, 12, 20, 49, 49, 65, 65, 107, 143, 211, 211, 223, 223, 229, 254, 286, 286, 306], "ζ = 1/2*": [24, 24, 40, 48, 48, 64, 64, 102, 140, 212, 212, 223, 223, 231, 263, 286, 286, 305], "ζ = 3/4*": [33, 33, 47, 47, 58, 62, 62, 92, 139, 213, 213, 223, 223, 234, 273, 287, 287, 304], "ζ = 1": [37, 37, 45, 45, 62, 62, 69, 83, 139, 214, 214, 222, 222, 235, 277, 287, 287, 304]}}, "density_of_states": {"bin_width_cm-1": 20, "percent_of_modes": [0, 3, 12, 14, 6, 4, 6, 5, 1, 0, 9, 15, 3, 6, 11, 5, 0]}, "mean_frequency_cm-1": 169, "mean_frequency_by_element_cm-1": {"Cu": 97, "In": 122, "As": 179, "S": 246}, "debye_temperature_of_the_mean_frequency_K": 324, "widest_gap_cm-1": 42, "branch_groups": [{"branches": 9, "range_cm-1": [0, 169], "kinetic_energy_percent": {"In": 52, "Cu": 31}}, {"branches": 9, "range_cm-1": [211, 321], "kinetic_energy_percent": {"S": 59, "As": 24, "In": 15}}], "zero_point_energy_meV_per_atom": 31.4, "vibrational_free_energy_meV_per_atom": {"50 K": 30, "100 K": 25, "200 K": 4, "298 K": -28, "600 K": -170, "1000 K": -416}, "vibrational_entropy_J_per_K_mol_atoms": {"50 K": 5.6, "100 K": 13.8, "200 K": 26.9, "298 K": 35.8, "600 K": 52.6, "1000 K": 65.2}, "isochoric_heat_capacity_J_per_K_mol_atoms": {"50 K": 8.5, "100 K": 15.5, "200 K": 21.5, "298 K": 23.3, "600 K": 24.5, "1000 K": 24.8}, "isochoric_specific_heat_at_298_K_J_per_g_K": 0.323, "mean_on_site_force_constant_N_per_m": {"Cu": 43, "In": 140, "As": 166, "S": 124}, "rms_displacement_along_one_axis_at_298_K_Å": {"Cu": 0.143, "In": 0.115, "As": 0.112, "S": 0.106}, "rms_displacement_along_one_axis_at_0_K_Å": {"Cu": 0.057, "In": 0.042, "As": 0.044, "S": 0.052}, "rms_displacement_by_axis_at_298_K_Å": {"Cu": {"c": 0.152, "perpendicular to c": 0.139}, "In": {"c": 0.117, "perpendicular to c": 0.114}, "As": {"c": 0.106, "perpendicular to c": 0.115}, "S": {"c": 0.11, "perpendicular to c": 0.103}}}, "ground_state": {"method": "r²SCAN", "program": "dft", "energy_above_hull_meV_per_atom": 34, "magnetic_order": "none"}, "notes_on_the_results": {"notes": ["For the interpolation, each force constant is shared among its pair's periodic images, with weights that fall as the seventh power of their distance, and the shares are then adjusted to meet Born and Huang's conditions of rotational invariance and zero stress. That leaves the modes at the superlattice's own wavevectors as they were calculated.", "Calculated apart, the lowest mode is 34 cm⁻¹ at q = (1/8, 1/8, 0), where the interpolation gives 31.", "The zone's boundary is listed only where a wave doubles the cell. The softest mode there has 64% of its kinetic energy on In and 35% on As, and moves the atoms mostly perpendicular to c.", "It's calculated as a metal, without LO–TO splitting, so if the real crystal has a gap, the top of each band of modes may be too low.", "The dispersion's lines are in the reciprocal axes of the conventional cell, and run from Γ up to the wave that doubles the primitive cell. A point with * is interpolated, which is least sure for the lowest branches, and can make a real mode imaginary, or an imaginary one real. On a superlattice under 10 Å across, a low mode with * can be off by half or more, as one was in our test of HfVGe."]}, "run_times": {"this_property": ["r²SCAN single point, 2 runs (6 atoms): 24 s (576 k-points) and 42 s (768 k-points) on 4 vCPUs (AMD EPYC).", "r²SCAN single point, 34 runs: from 16 s (6 atoms, 576 k-points) to 3.6 min (48 atoms, 96 k-points) on 16 vCPUs (AMD EPYC), summing to 32 min.", "phonopy, phonon spectrum and thermal properties from given force constants (6 atoms): 2 s on 4 vCPUs (AMD EPYC).", "phonopy, phonon spectrum and thermal properties from given force constants (6 atoms): 1 s on 1 vCPU (Intel Xeon).", "phonopy, phonon density of states from given force constants (6 atoms): 1 s on 1 vCPU (Intel Xeon).", "phonopy, phonon dispersion from given force constants (6 atoms): 1 s on 1 vCPU (Intel Xeon).", "Together these used 8.6 vCPU-hours."]}}